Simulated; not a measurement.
{"formula": "KNa2", "space_group": "P6_3/mmc", "property": "electric field gradients and quadrupole couplings", "method": {"name": "r²SCAN", "program": "dft", "known_error": "In our tests on 74 crystals, 83 quadrupole couplings of various elements lay typically 10% from the measured ones, and within 25% four times in five, though small ones can be far off."}, "notes": ["The gradients are for atoms at rest. Vzz is the tensor's principal value of largest size. A coupling is the size of eQVzz/h, for the isotope's tabulated quadrupole moment Q (Stone, IAEA, INDC(NDS)-0833, 2021). A site's number counts its element's sites in the structure's order."], "caution": "Some of these results are doubtful; see the notes after them.", "values": {"sites": {"K": {"Vzz_1e21_V_per_m2": -0.07, "asymmetry": 0.0, "isotope": "39K", "quadrupole_coupling_size_MHz": 0.096, "highest_NQR_line_MHz": 0.048}, "Na1": {"Vzz_1e21_V_per_m2": -0.26, "asymmetry": 0.0, "Vzz_axis": "along c", "isotope": "23Na", "quadrupole_coupling_size_MHz": 0.645, "highest_NQR_line_MHz": 0.322}, "Na2": {"Vzz_1e21_V_per_m2": -0.24, "asymmetry": 0.17, "Vzz_axis": "at right angles to c", "isotope": "23Na", "quadrupole_coupling_size_MHz": 0.609, "highest_NQR_line_MHz": 0.306}}}, "structure": {"cell": {"a": 7.475, "c": 12.242}, "sites": [["K", "4f", "1/3", "2/3", 0.0619], ["Na", "2a", 0, 0, 0], ["Na", "6h", 0.8326, 0.6652, 0.25]], "relaxed_in": "r²SCAN", "starting_structure": "a calculated one from the Materials Project"}, "ground_state": {"method": "r²SCAN", "program": "dft", "energy_above_hull_meV_per_atom": 0, "magnetic_order": "none"}, "notes_on_the_results": {"notes": ["At K, a coarser mesh of k-points may change the gradient by up to a quarter, or by 0.04 × 10²¹ V/m² where it is small."]}, "run_times": {"this_property": ["r²SCAN single point with electric field gradients (12 atoms, 486 k-points): 10 s on 16 vCPUs (AMD EPYC).", "r²SCAN single point with electric field gradients (12 atoms, 196 k-points): 14 s on 4 vCPUs (AMD EPYC).", "Together these used 3.6 vCPU-minutes."]}}